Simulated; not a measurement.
{"material": "amorphous Zr₀.₈La₀.₂O₁.₃₈N₀.₃₅ on GaN", "family": "amorphous insulators on GaN and silicon carbide", "design": {"channel": "GaN", "host": "Zr", "guest": "La", "share": 0.2, "nitrogen": 0.2}, "what": "one periodic stack of amorphous Zr₀.₈La₀.₂O₁.₃₈N₀.₃₅ and GaN(0001), with two interfaces", "formula": "Ga120La8Zr32H18N136O61", "method": "Quenched from the melt with the learned potential PET-MAD, and partly relaxed in r²SCAN with the channel's inner planes held. The barriers use this stack's line-up, HSE06 edges for the channel, and dielectric-dependent PBE0 edges for the vibrating glass. The channel is two mirrored halves, whose backs are capped with hydrogen and face each other across a gap.", "check_against_measurements": {"summary": "Barriers for holes were compared with 18 photoemission values from three groups, mostly of simple oxides on GaN. A change of insulator within one group's values was 0.63 eV off, against 1.03 eV for predicting no change, but among the metal oxides alone it was hardly better than predicting no change. Barriers for electrons failed the same check (1.6 eV off, no better than no change), and oxynitrides, the interface's own dipole and the other properties are unchecked.", "properties": {"barrier for holes": {"bar": "missed, with an error in a change of 0.63 eV, where 0.5 was allowed and predicting no change gives 1.03", "least_change_taken_as_resolved": "0.65 eV"}}, "failed": {"barrier for electrons": "an error in a change of 1.63 eV, against a bar of 0.50 and 1.60 for predicting no change"}}, "known_limit": "Against 12 measured cases on GaN and SiC, ten of this method's conduction edges were within about 0.8 eV, as often high as low. MgO's was about 3 eV too low, and that of an oxide of Al and Ti 1.5 eV too high. So a change in the barrier for electrons between insulators was no better than predicting none.", "caveats": ["By our own rule, a cell is partly crystallised if its cations' strongest Bragg peak is over half a perfect crystal's. Glassy ones have 0.15 to 0.4 of it, and some lie between.", "The hybrid's gaps of these glasses can miss those of real films by about 2 eV either way. Silica's is 9.9 eV against a measured 8.9 (Afanas'ev and Stesmans, 2000), and MgO's barriers on GaN are 2.3 eV for holes and 0.1 for electrons, against a measured 1.2 and 2.8 (Supardan and colleagues, 2019)."], "against_photoemission": "This very pair wasn't compared. In the check's ZrO₂ on GaN, the insulator's conduction edge over the channel's valence edge is 0.32 eV below one group's measured value, and the barrier for holes is 0.75 eV above one group's measured value. Nitrogen moves the valence edge, and this design may miss by another amount.", "quench_ps": 13.8, "partly_crystallised": false, "strongest_bragg_peak_of_the_cations": 0.311, "barriers_ev": {"electrons": 1.033, "holes": -0.058}, "r2scan_gap_at_one_k_point_ev": 1.874, "largest_force_left_ev_angstrom": 0.075, "structure_from_learned_potential": {"lattice_angstrom": [[9.567, 5.524, 0.0], [-9.567, 5.524, 0.0], [0.0, 0.0, 46.718]], "sites_fractional": [["Ga", 0.9996, 0.5013, 0.6023], ["Ga", 0.1683, 0.8313, 0.598], ["Ga", 0.0017, 0.9989, 0.601], ["Ga", 0.162, 0.3323, 0.6023], ["Ga", 0.3327, 0.6636, 0.6014], ["Ga", 0.3335, 0.1668, 0.5979], ["Ga", 0.4941, 0.4983, 0.5998], ["Ga", 0.6651, 0.8324, 0.5931], ["Ga", 0.5002, 0.0016, 0.6], ["Ga", 0.6689, 0.3375, 0.6021], ["Ga", 0.8337, 0.6693, 0.6], ["Ga", 0.8308, 0.1721, 0.603], ["N", 0.1658, 0.6632, 0.5867], ["N", 0.3335, 0.0004, 0.5857], ["N", 0.1648, 0.167, 0.587], ["N", 0.3275, 0.4964, 0.5866], ["N", 0.4982, 0.8332, 0.5867], ["N", 0.5013, 0.3337, 0.5864], ["N", 0.6633, 0.665, 0.5857], ["N", 0.8339, 0.0031, 0.5888], ["N", 0.6675, 0.1699, 0.587], ["N", 0.8347, 0.5024, 0.5872], ["N", 0.0002, 0.834, 0.5864], ["N", 0.9982, 0.3337, 0.5879], ["Ga", 0.166, 0.6651, 0.5451], ["Ga", 0.3335, 0.0002, 0.5442], ["Ga", 0.1666, 0.1676, 0.545], ["Ga", 0.332, 0.4991, 0.5451], ["Ga", 0.4976, 0.8331, 0.5442], ["Ga", 0.5012, 0.3334, 0.5448], ["Ga", 0.6662, 0.6646, 0.5438], ["Ga", 0.8354, 0.0028, 0.5448], ["Ga", 0.6674, 0.168, 0.5454], ["Ga", 0.8338, 0.4997, 0.5454], ["Ga", 0.9999, 0.8334, 0.5447], ["Ga", 0.0003, 0.3339, 0.5458], ["N", 0.0, 0.5, 0.5313], ["N", 0.1667, 0.8333, 0.5313], ["N", 0.0, 0.0, 0.5313], ["N", 0.1667, 0.3333, 0.5313], ["N", 0.3333, 0.6667, 0.5313], ["N", 0.3333, 0.1667, 0.5313], ["N", 0.5, 0.5, 0.5313], ["N", 0.6667, 0.8333, 0.5313], ["N", 0.5, 0.0, 0.5313], ["N", 0.6667, 0.3333, 0.5313], ["N", 0.8333, 0.6667, 0.5313], ["N", 0.8333, 0.1667, 0.5313], ["Ga", 0.0, 0.5, 0.4894], ["Ga", 0.1667, 0.8333, 0.4894], ["Ga", 0.0, 0.0, 0.4894], ["Ga", 0.1667, 0.3333, 0.4894], ["Ga", 0.3333, 0.6667, 0.4894], ["Ga", 0.3333, 0.1667, 0.4894], ["Ga", 0.5, 0.5, 0.4894], ["Ga", 0.6667, 0.8333, 0.4894], ["Ga", 0.5, 0.0, 0.4894], ["Ga", 0.6667, 0.3333, 0.4894], ["Ga", 0.8333, 0.6667, 0.4894], ["Ga", 0.8333, 0.1667, 0.4894], ["N", 0.1667, 0.6667, 0.4757], ["N", 0.3333, 1.0, 0.4757], ["N", 0.1667, 0.1667, 0.4757], ["N", 0.3333, 0.5, 0.4757], ["N", 0.5, 0.8333, 0.4757], ["N", 0.5, 0.3333, 0.4757], ["N", 0.6667, 0.6667, 0.4757], ["N", 0.8333, 1.0, 0.4757], ["N", 0.6667, 0.1667, 0.4757], ["N", 0.8333, 0.5, 0.4757], ["N", 0.0, 0.8333, 0.4757], ["N", 1.0, 0.3333, 0.4757], ["Ga", 0.1667, 0.6667, 0.4338], ["Ga", 0.3333, 1.0, 0.4338], ["Ga", 0.1667, 0.1667, 0.4338], ["Ga", 0.3333, 0.5, 0.4338], ["Ga", 0.5, 0.8333, 0.4338], ["Ga", 0.5, 0.3333, 0.4338], ["Ga", 0.6667, 0.6667, 0.4338], ["Ga", 0.8333, 1.0, 0.4338], ["Ga", 0.6667, 0.1667, 0.4338], ["Ga", 0.8333, 0.5, 0.4338], ["Ga", 0.0, 0.8333, 0.4338], ["Ga", 1.0, 0.3333, 0.4338], ["N", 0.0, 0.5, 0.4201], ["N", 0.1667, 0.8333, 0.4201], ["N", 0.0, 0.0, 0.4201], ["N", 0.1667, 0.3333, 0.4201], ["N", 0.3333, 0.6667, 0.4201], ["N", 0.3333, 0.1667, 0.4201], ["N", 0.5, 0.5, 0.4201], ["N", 0.6667, 0.8333, 0.4201], ["N", 0.5, 0.0, 0.4201], ["N", 0.6667, 0.3333, 0.4201], ["N", 0.8333, 0.6667, 0.4201], ["N", 0.8333, 0.1667, 0.4201], ["Ga", 0.0, 0.5, 0.3782], ["Ga", 0.1667, 0.8333, 0.3782], ["Ga", 0.0, 0.0, 0.3782], ["Ga", 0.1667, 0.3333, 0.3782], ["Ga", 0.3333, 0.6667, 0.3782], ["Ga", 0.3333, 0.1667, 0.3782], ["Ga", 0.5, 0.5, 0.3782], ["Ga", 0.6667, 0.8333, 0.3782], ["Ga", 0.5, 0.0, 0.3782], ["Ga", 0.6667, 0.3333, 0.3782], ["Ga", 0.8333, 0.6667, 0.3782], ["Ga", 0.8333, 0.1667, 0.3782], ["N", 0.1667, 0.6667, 0.3645], ["N", 0.3333, 1.0, 0.3645], ["N", 0.1667, 0.1667, 0.3645], ["N", 0.3333, 0.5, 0.3645], ["N", 0.5, 0.8333, 0.3645], ["N", 0.5, 0.3333, 0.3645], ["N", 0.6667, 0.6667, 0.3645], ["N", 0.8333, 1.0, 0.3645], ["N", 0.6667, 0.1667, 0.3645], ["N", 0.8333, 0.5, 0.3645], ["N", 0.0, 0.8333, 0.3645], ["N", 1.0, 0.3333, 0.3645], ["H", 0.3333, 1.0, 0.3427], ["H", 0.1667, 0.1667, 0.3427], ["H", 0.3333, 0.5, 0.3427], ["H", 0.5, 0.8333, 0.3427], ["H", 0.6667, 0.6667, 0.3427], ["H", 0.6667, 0.1667, 0.3427], ["H", 0.8333, 0.5, 0.3427], ["H", 0.0, 0.8333, 0.3427], ["H", 1.0, 0.3333, 0.3427], ["Ga", 0.995, 0.4958, 0.0035], ["Ga", 0.1657, 0.8322, 0.0078], ["Ga", 0.0004, 0.9979, 0.0021], ["Ga", 0.1644, 0.331, 0.9998], ["Ga", 0.3315, 0.6627, 0.9988], ["Ga", 0.3346, 0.1699, 0.9996], ["Ga", 0.4967, 0.4962, 0.9986], ["Ga", 0.6586, 0.8258, 0.9982], ["Ga", 0.5046, 0.0024, 0.9966], ["Ga", 0.666, 0.3347, 0.0009], ["Ga", 0.8301, 0.6638, 0.0009], ["Ga", 0.8342, 0.1626, 0.0013], ["N", 0.1668, 0.665, 0.0142], ["N", 0.3357, 0.0004, 0.012], ["N", 0.1666, 0.1654, 0.0145], ["N", 0.3309, 0.4982, 0.0137], ["N", 0.4961, 0.8332, 0.012], ["N", 0.4997, 0.3322, 0.0141], ["N", 0.6637, 0.6641, 0.0135], ["N", 0.8286, 0.9916, 0.0133], ["N", 0.6658, 0.1661, 0.0134], ["N", 0.8304, 0.4993, 0.0151], ["N", 0.9979, 0.8297, 0.0151], ["N", 0.9982, 0.3303, 0.0149], ["Ga", 0.1676, 0.665, 0.0567], ["Ga", 0.3365, 0.0028, 0.0557], ["Ga", 0.1673, 0.1674, 0.0558], ["Ga", 0.3334, 0.4996, 0.0552], ["Ga", 0.4998, 0.8336, 0.0546], ["Ga", 0.5003, 0.3342, 0.0555], ["Ga", 0.6655, 0.6662, 0.0552], ["Ga", 0.8319, 0.9983, 0.0554], ["Ga", 0.6665, 0.1667, 0.0553], ["Ga", 0.8322, 0.4997, 0.0564], ["Ga", 0.998, 0.8327, 0.057], ["Ga", 0.0002, 0.3321, 0.0562], ["N", 0.0, 0.5, 0.0693], ["N", 0.1667, 0.8333, 0.0693], ["N", 0.0, 0.0, 0.0693], ["N", 0.1667, 0.3333, 0.0693], ["N", 0.3333, 0.6667, 0.0693], ["N", 0.3333, 0.1667, 0.0693], ["N", 0.5, 0.5, 0.0693], ["N", 0.6667, 0.8333, 0.0693], ["N", 0.5, 0.0, 0.0693], ["N", 0.6667, 0.3333, 0.0693], ["N", 0.8333, 0.6667, 0.0693], ["N", 0.8333, 0.1667, 0.0693], ["Ga", 0.0, 0.5, 0.1112], ["Ga", 0.1667, 0.8333, 0.1112], ["Ga", 0.0, 0.0, 0.1112], ["Ga", 0.1667, 0.3333, 0.1112], ["Ga", 0.3333, 0.6667, 0.1112], ["Ga", 0.3333, 0.1667, 0.1112], ["Ga", 0.5, 0.5, 0.1112], ["Ga", 0.6667, 0.8333, 0.1112], ["Ga", 0.5, 0.0, 0.1112], ["Ga", 0.6667, 0.3333, 0.1112], ["Ga", 0.8333, 0.6667, 0.1112], ["Ga", 0.8333, 0.1667, 0.1112], ["N", 0.1667, 0.6667, 0.1249], ["N", 0.3333, 1.0, 0.1249], ["N", 0.1667, 0.1667, 0.1249], ["N", 0.3333, 0.5, 0.1249], ["N", 0.5, 0.8333, 0.1249], ["N", 0.5, 0.3333, 0.1249], ["N", 0.6667, 0.6667, 0.1249], ["N", 0.8333, 1.0, 0.1249], ["N", 0.6667, 0.1667, 0.1249], ["N", 0.8333, 0.5, 0.1249], ["N", 0.0, 0.8333, 0.1249], ["N", 1.0, 0.3333, 0.1249], ["Ga", 0.1667, 0.6667, 0.1668], ["Ga", 0.3333, 1.0, 0.1668], ["Ga", 0.1667, 0.1667, 0.1668], ["Ga", 0.3333, 0.5, 0.1668], ["Ga", 0.5, 0.8333, 0.1668], ["Ga", 0.5, 0.3333, 0.1668], ["Ga", 0.6667, 0.6667, 0.1668], ["Ga", 0.8333, 1.0, 0.1668], ["Ga", 0.6667, 0.1667, 0.1668], ["Ga", 0.8333, 0.5, 0.1668], ["Ga", 0.0, 0.8333, 0.1668], ["Ga", 1.0, 0.3333, 0.1668], ["N", 0.0, 0.5, 0.1805], ["N", 0.1667, 0.8333, 0.1805], ["N", 0.0, 0.0, 0.1805], ["N", 0.1667, 0.3333, 0.1805], ["N", 0.3333, 0.6667, 0.1805], ["N", 0.3333, 0.1667, 0.1805], ["N", 0.5, 0.5, 0.1805], ["N", 0.6667, 0.8333, 0.1805], ["N", 0.5, 0.0, 0.1805], ["N", 0.6667, 0.3333, 0.1805], ["N", 0.8333, 0.6667, 0.1805], ["N", 0.8333, 0.1667, 0.1805], ["Ga", 0.0, 0.5, 0.2224], ["Ga", 0.1667, 0.8333, 0.2224], ["Ga", 0.0, 0.0, 0.2224], ["Ga", 0.1667, 0.3333, 0.2224], ["Ga", 0.3333, 0.6667, 0.2224], ["Ga", 0.3333, 0.1667, 0.2224], ["Ga", 0.5, 0.5, 0.2224], ["Ga", 0.6667, 0.8333, 0.2224], ["Ga", 0.5, 0.0, 0.2224], ["Ga", 0.6667, 0.3333, 0.2224], ["Ga", 0.8333, 0.6667, 0.2224], ["Ga", 0.8333, 0.1667, 0.2224], ["N", 0.1667, 0.6667, 0.2361], ["N", 0.3333, 1.0, 0.2361], ["N", 0.1667, 0.1667, 0.2361], ["N", 0.3333, 0.5, 0.2361], ["N", 0.5, 0.8333, 0.2361], ["N", 0.5, 0.3333, 0.2361], ["N", 0.6667, 0.6667, 0.2361], ["N", 0.8333, 1.0, 0.2361], ["N", 0.6667, 0.1667, 0.2361], ["N", 0.8333, 0.5, 0.2361], ["N", 0.0, 0.8333, 0.2361], ["N", 1.0, 0.3333, 0.2361], ["H", 0.3333, 1.0, 0.2579], ["H", 0.1667, 0.1667, 0.2579], ["H", 0.3333, 0.5, 0.2579], ["H", 0.5, 0.8333, 0.2579], ["H", 0.6667, 0.6667, 0.2579], ["H", 0.6667, 0.1667, 0.2579], ["H", 0.8333, 0.5, 0.2579], ["H", 0.0, 0.8333, 0.2579], ["H", 1.0, 0.3333, 0.2579], ["Zr", 0.5028, 0.3541, 0.9302], ["Zr", 0.2718, 0.0731, 0.7246], ["O", 0.0184, 0.9851, 0.9631], ["Zr", 0.1571, 0.965, 0.6623], ["N", 0.8056, 0.6801, 0.7448], ["N", 0.3024, 0.2604, 0.907], ["O", 0.014, 0.9966, 0.6409], ["N", 0.1419, 0.3166, 0.9596], ["Zr", 0.3235, 0.3216, 0.661], ["Zr", 0.2786, 0.5837, 0.8138], ["O", 0.808, 0.6767, 0.6382], ["O", 0.2857, 0.5264, 0.9094], ["O", 0.6725, 0.794, 0.8129], ["O", 0.7176, 0.3007, 0.7512], ["O", 0.5561, 0.4728, 0.7794], ["O", 0.8733, 0.7048, 0.8063], ["Zr", 0.3009, 0.4034, 0.8765], ["O", 0.9189, 0.9736, 0.7201], ["O", 0.0397, 0.8124, 0.6887], ["N", 0.4044, 0.5657, 0.8448], ["La", 0.3445, 0.2872, 0.7989], ["O", 0.4871, 0.1694, 0.9087], ["O", 0.9856, 0.0643, 0.9095], ["Zr", 0.1293, 0.4717, 0.9386], ["Zr", 0.4745, 0.6272, 0.9329], ["O", 0.3854, 0.6891, 0.7773], ["O", 0.2939, 0.243, 0.8489], ["O", 0.8474, 0.0528, 0.8506], ["O", 0.2014, 0.3884, 0.8004], ["N", 0.0665, 0.6081, 0.9101], ["Zr", 0.2653, 0.7582, 0.7539], ["O", 0.4822, 0.3306, 0.6868], ["Zr", 0.0852, 0.7723, 0.8853], ["O", 0.6479, 0.1708, 0.6913], ["Zr", 0.991, 0.6075, 0.8112], ["La", 0.9419, 0.1147, 0.6742], ["O", 0.9117, 0.4347, 0.7897], ["N", 0.0877, 0.3277, 0.8718], ["O", 0.8214, 0.1446, 0.9623], ["N", 0.353, 0.0109, 0.6913], ["O", 0.4662, 0.8397, 0.8276], ["La", 0.6201, 0.4233, 0.7288], ["O", 0.4424, 0.1999, 0.7473], ["O", 0.6864, 0.1, 0.9007], ["N", 0.5387, 0.5259, 0.9013], ["O", 0.349, 0.7638, 0.7124], ["Zr", 0.6376, 0.2433, 0.8733], ["N", 0.7255, 0.4087, 0.9054], ["La", 0.9258, 0.9092, 0.835], ["O", 0.1996, 0.1759, 0.7547], ["Zr", 0.7069, 0.5552, 0.8776], ["O", 0.885, 0.7035, 0.9056], ["O", 0.8381, 0.1909, 0.6426], ["O", 0.1812, 0.8335, 0.6374], ["O", 0.2645, 0.7885, 0.8686], ["Zr", 0.3027, 0.1141, 0.8795], ["O", 0.3132, 0.644, 0.9589], ["O", 0.6313, 0.7956, 0.9584], ["Zr", 0.5749, 0.8765, 0.7881], ["Zr", 0.5595, 0.7541, 0.8559], ["Zr", 0.7127, 0.1987, 0.9393], ["O", 0.6812, 0.3492, 0.9604], ["O", 0.9624, 0.0467, 0.7954], ["Zr", 0.9048, 0.161, 0.8867], ["O", 0.3362, 0.1855, 0.9603], ["O", 0.3356, 0.6625, 0.6399], ["N", 0.6774, 0.3525, 0.6433], ["N", 0.4917, 0.9593, 0.7533], ["N", 0.1966, 0.7477, 0.8011], ["O", 0.5343, 0.7929, 0.8977], ["O", 0.3272, 0.1602, 0.6395], ["O", 0.9937, 0.5044, 0.9643], ["O", 0.9976, 0.4993, 0.6427], ["Zr", 0.8782, 0.5462, 0.9343], ["O", 0.8299, 0.2942, 0.8582], ["Zr", 0.5094, 0.1631, 0.6624], ["O", 0.1559, 0.9404, 0.8506], ["O", 0.1705, 0.8802, 0.7428], ["Zr", 0.9738, 0.6938, 0.7237], ["La", 0.4244, 0.919, 0.9109], ["O", 0.406, 0.0902, 0.8042], ["Zr", 0.3163, 0.9083, 0.8304], ["N", 0.8453, 0.4914, 0.7031], ["La", 0.2012, 0.6742, 0.6697], ["Zr", 0.842, 0.3592, 0.6686], ["Zr", 0.0001, 0.0969, 0.7551], ["Zr", 0.9196, 0.3881, 0.7371], ["O", 0.1829, 0.1377, 0.6909], ["O", 0.5012, 0.0156, 0.6384], ["O", 0.0877, 0.5103, 0.834], ["Zr", 0.0052, 0.4637, 0.8752], ["O", 0.6175, 0.3868, 0.8512], ["O", 0.4497, 0.0658, 0.8613], ["N", 0.0762, 0.5942, 0.7413], ["O", 0.6817, 0.0848, 0.7972], ["O", 0.9546, 0.3085, 0.6994], ["Zr", 0.7071, 0.6681, 0.7825], ["La", 0.9394, 0.2566, 0.8127], ["Zr", 0.7264, 0.7981, 0.7185], ["O", 0.6631, 0.9169, 0.6976], ["O", 0.9294, 0.33, 0.9162], ["Zr", 0.1591, 0.1629, 0.9403], ["O", 0.5276, 0.0286, 0.9567], ["N", 0.4934, 0.4903, 0.9588], ["Zr", 0.5138, 0.962, 0.7088], ["N", 0.479, 0.479, 0.6396], ["O", 0.848, 0.6722, 0.9616], ["O", 0.2001, 0.9508, 0.9084], ["O", 0.1515, 0.3067, 0.6427], ["O", 0.7383, 0.7487, 0.8643], ["La", 0.8345, 0.8521, 0.9331], ["O", 0.6407, 0.6205, 0.6965], ["Zr", 0.6594, 0.5273, 0.6599], ["O", 0.9444, 0.6153, 0.8556], ["O", 0.6592, 0.8051, 0.7578], ["O", 0.9566, 0.2455, 0.7586], ["Zr", 0.5608, 0.1436, 0.7738]]}, "structure_after_r2scan": {"lattice_angstrom": [[9.567, 5.524, 0.0], [-9.567, 5.524, 0.0], [0.0, 0.0, 46.718]], "sites_fractional": [["Ga", 0.0005, 0.502, 0.6025], ["Ga", 0.1694, 0.8326, 0.5981], ["Ga", 0.0024, 0.9993, 0.6015], ["Ga", 0.1634, 0.3326, 0.6024], ["Ga", 0.3327, 0.6642, 0.6017], ["Ga", 0.3345, 0.167, 0.5983], ["Ga", 0.4944, 0.498, 0.6001], ["Ga", 0.6657, 0.8326, 0.5938], ["Ga", 0.5013, 0.0026, 0.5999], ["Ga", 0.6699, 0.3378, 0.6024], ["Ga", 0.834, 0.6693, 0.6003], ["Ga", 0.8323, 0.1727, 0.603], ["N", 0.1666, 0.6643, 0.5867], ["N", 0.3347, 0.0013, 0.5855], ["N", 0.1657, 0.1671, 0.587], ["N", 0.3283, 0.4973, 0.5866], ["N", 0.499, 0.8336, 0.5867], ["N", 0.5021, 0.3337, 0.5864], ["N", 0.6637, 0.6653, 0.5858], ["N", 0.8348, 0.0032, 0.5887], ["N", 0.6693, 0.1708, 0.5869], ["N", 0.8358, 0.5031, 0.5872], ["N", 0.0007, 0.8345, 0.5865], ["N", 0.9997, 0.3347, 0.5879], ["Ga", 0.1659, 0.6651, 0.5453], ["Ga", 0.3337, 0.0005, 0.5444], ["Ga", 0.1667, 0.1676, 0.5453], ["Ga", 0.332, 0.4992, 0.5454], ["Ga", 0.4977, 0.8331, 0.5445], ["Ga", 0.5012, 0.3334, 0.5451], ["Ga", 0.6662, 0.6646, 0.5441], ["Ga", 0.8356, 0.003, 0.5451], ["Ga", 0.6677, 0.1683, 0.5456], ["Ga", 0.8339, 0.4998, 0.5457], ["Ga", 0.9999, 0.8334, 0.545], ["Ga", 0.0005, 0.3342, 0.546], ["N", 0.0, 0.5, 0.5313], ["N", 0.1667, 0.8333, 0.5313], ["N", 0.0, 0.0, 0.5313], ["N", 0.1667, 0.3333, 0.5313], ["N", 0.3333, 0.6667, 0.5313], ["N", 0.3333, 0.1667, 0.5313], ["N", 0.5, 0.5, 0.5313], ["N", 0.6667, 0.8333, 0.5313], ["N", 0.5, 0.0, 0.5313], ["N", 0.6667, 0.3333, 0.5313], ["N", 0.8333, 0.6667, 0.5313], ["N", 0.8333, 0.1667, 0.5313], ["Ga", 0.0, 0.5, 0.4894], ["Ga", 0.1667, 0.8333, 0.4894], ["Ga", 0.0, 0.0, 0.4894], ["Ga", 0.1667, 0.3333, 0.4894], ["Ga", 0.3333, 0.6667, 0.4894], ["Ga", 0.3333, 0.1667, 0.4894], ["Ga", 0.5, 0.5, 0.4894], ["Ga", 0.6667, 0.8333, 0.4894], ["Ga", 0.5, 0.0, 0.4894], ["Ga", 0.6667, 0.3333, 0.4894], ["Ga", 0.8333, 0.6667, 0.4894], ["Ga", 0.8333, 0.1667, 0.4894], ["N", 0.1667, 0.6667, 0.4757], ["N", 0.3333, 1.0, 0.4757], ["N", 0.1667, 0.1667, 0.4757], ["N", 0.3333, 0.5, 0.4757], ["N", 0.5, 0.8333, 0.4757], ["N", 0.5, 0.3333, 0.4757], ["N", 0.6667, 0.6667, 0.4757], ["N", 0.8333, 1.0, 0.4757], ["N", 0.6667, 0.1667, 0.4757], ["N", 0.8333, 0.5, 0.4757], ["N", 0.0, 0.8333, 0.4757], ["N", 1.0, 0.3333, 0.4757], ["Ga", 0.1667, 0.6667, 0.4338], ["Ga", 0.3333, 1.0, 0.4338], ["Ga", 0.1667, 0.1667, 0.4338], ["Ga", 0.3333, 0.5, 0.4338], ["Ga", 0.5, 0.8333, 0.4338], ["Ga", 0.5, 0.3333, 0.4338], ["Ga", 0.6667, 0.6667, 0.4338], ["Ga", 0.8333, 1.0, 0.4338], ["Ga", 0.6667, 0.1667, 0.4338], ["Ga", 0.8333, 0.5, 0.4338], ["Ga", 0.0, 0.8333, 0.4338], ["Ga", 1.0, 0.3333, 0.4338], ["N", 0.0, 0.5, 0.4201], ["N", 0.1667, 0.8333, 0.4201], ["N", 0.0, 0.0, 0.4201], ["N", 0.1667, 0.3333, 0.4201], ["N", 0.3333, 0.6667, 0.4201], ["N", 0.3333, 0.1667, 0.4201], ["N", 0.5, 0.5, 0.4201], ["N", 0.6667, 0.8333, 0.4201], ["N", 0.5, 0.0, 0.4201], ["N", 0.6667, 0.3333, 0.4201], ["N", 0.8333, 0.6667, 0.4201], ["N", 0.8333, 0.1667, 0.4201], ["Ga", 0.0, 0.5, 0.3782], ["Ga", 0.1667, 0.8333, 0.3782], ["Ga", 0.0, 0.0, 0.3782], ["Ga", 0.1667, 0.3333, 0.3782], ["Ga", 0.3333, 0.6667, 0.3782], ["Ga", 0.3333, 0.1667, 0.3782], ["Ga", 0.5, 0.5, 0.3782], ["Ga", 0.6667, 0.8333, 0.3782], ["Ga", 0.5, 0.0, 0.3782], ["Ga", 0.6667, 0.3333, 0.3782], ["Ga", 0.8333, 0.6667, 0.3782], ["Ga", 0.8333, 0.1667, 0.3782], ["N", 0.1667, 0.6667, 0.3645], ["N", 0.3333, 1.0, 0.3645], ["N", 0.1667, 0.1667, 0.3645], ["N", 0.3333, 0.5, 0.3645], ["N", 0.5, 0.8333, 0.3645], ["N", 0.5, 0.3333, 0.3645], ["N", 0.6667, 0.6667, 0.3645], ["N", 0.8333, 1.0, 0.3645], ["N", 0.6667, 0.1667, 0.3645], ["N", 0.8333, 0.5, 0.3645], ["N", 0.0, 0.8333, 0.3645], ["N", 1.0, 0.3333, 0.3645], ["H", 0.3333, 1.0, 0.3427], ["H", 0.1667, 0.1667, 0.3427], ["H", 0.3333, 0.5, 0.3427], ["H", 0.5, 0.8333, 0.3427], ["H", 0.6667, 0.6667, 0.3427], ["H", 0.6667, 0.1667, 0.3427], ["H", 0.8333, 0.5, 0.3427], ["H", 0.0, 0.8333, 0.3427], ["H", 1.0, 0.3333, 0.3427], ["Ga", 0.9971, 0.4977, 0.0031], ["Ga", 0.1672, 0.8335, 0.0071], ["Ga", 0.0024, 0.9996, 0.0015], ["Ga", 0.1657, 0.3328, 0.999], ["Ga", 0.3337, 0.6646, 0.9985], ["Ga", 0.3362, 0.1712, 0.9992], ["Ga", 0.4979, 0.4976, 0.9984], ["Ga", 0.6616, 0.8273, 0.998], ["Ga", 0.5069, 0.0039, 0.9964], ["Ga", 0.668, 0.3361, 0.0004], ["Ga", 0.8318, 0.6649, 0.0005], ["Ga", 0.8359, 0.1643, 0.001], ["N", 0.1689, 0.6668, 0.0141], ["N", 0.3375, 0.0016, 0.012], ["N", 0.1685, 0.1672, 0.0142], ["N", 0.3322, 0.4999, 0.0137], ["N", 0.4988, 0.8347, 0.012], ["N", 0.5016, 0.3333, 0.014], ["N", 0.6657, 0.6653, 0.0135], ["N", 0.8308, 0.9934, 0.0133], ["N", 0.6675, 0.1676, 0.0134], ["N", 0.8324, 0.5007, 0.0149], ["N", 0.9996, 0.8312, 0.0149], ["N", 0.9999, 0.332, 0.0148], ["Ga", 0.1678, 0.6654, 0.0564], ["Ga", 0.3367, 0.0029, 0.0554], ["Ga", 0.1674, 0.1677, 0.0555], ["Ga", 0.3333, 0.4996, 0.055], ["Ga", 0.5001, 0.8338, 0.0543], ["Ga", 0.5005, 0.3342, 0.0553], ["Ga", 0.6657, 0.6664, 0.055], ["Ga", 0.832, 0.9984, 0.0552], ["Ga", 0.6666, 0.1669, 0.0551], ["Ga", 0.8323, 0.4999, 0.0561], ["Ga", 0.9981, 0.8328, 0.0567], ["Ga", 0.0004, 0.3323, 0.0559], ["N", 0.0, 0.5, 0.0693], ["N", 0.1667, 0.8333, 0.0693], ["N", 0.0, 0.0, 0.0693], ["N", 0.1667, 0.3333, 0.0693], ["N", 0.3333, 0.6667, 0.0693], ["N", 0.3333, 0.1667, 0.0693], ["N", 0.5, 0.5, 0.0693], ["N", 0.6667, 0.8333, 0.0693], ["N", 0.5, 0.0, 0.0693], ["N", 0.6667, 0.3333, 0.0693], ["N", 0.8333, 0.6667, 0.0693], ["N", 0.8333, 0.1667, 0.0693], ["Ga", 0.0, 0.5, 0.1112], ["Ga", 0.1667, 0.8333, 0.1112], ["Ga", 0.0, 0.0, 0.1112], ["Ga", 0.1667, 0.3333, 0.1112], ["Ga", 0.3333, 0.6667, 0.1112], ["Ga", 0.3333, 0.1667, 0.1112], ["Ga", 0.5, 0.5, 0.1112], ["Ga", 0.6667, 0.8333, 0.1112], ["Ga", 0.5, 0.0, 0.1112], ["Ga", 0.6667, 0.3333, 0.1112], ["Ga", 0.8333, 0.6667, 0.1112], ["Ga", 0.8333, 0.1667, 0.1112], ["N", 0.1667, 0.6667, 0.1249], ["N", 0.3333, 1.0, 0.1249], ["N", 0.1667, 0.1667, 0.1249], ["N", 0.3333, 0.5, 0.1249], ["N", 0.5, 0.8333, 0.1249], ["N", 0.5, 0.3333, 0.1249], ["N", 0.6667, 0.6667, 0.1249], ["N", 0.8333, 1.0, 0.1249], ["N", 0.6667, 0.1667, 0.1249], ["N", 0.8333, 0.5, 0.1249], ["N", 0.0, 0.8333, 0.1249], ["N", 1.0, 0.3333, 0.1249], ["Ga", 0.1667, 0.6667, 0.1668], ["Ga", 0.3333, 1.0, 0.1668], ["Ga", 0.1667, 0.1667, 0.1668], ["Ga", 0.3333, 0.5, 0.1668], ["Ga", 0.5, 0.8333, 0.1668], ["Ga", 0.5, 0.3333, 0.1668], ["Ga", 0.6667, 0.6667, 0.1668], ["Ga", 0.8333, 1.0, 0.1668], ["Ga", 0.6667, 0.1667, 0.1668], ["Ga", 0.8333, 0.5, 0.1668], ["Ga", 0.0, 0.8333, 0.1668], ["Ga", 1.0, 0.3333, 0.1668], ["N", 0.0, 0.5, 0.1805], ["N", 0.1667, 0.8333, 0.1805], ["N", 0.0, 0.0, 0.1805], ["N", 0.1667, 0.3333, 0.1805], ["N", 0.3333, 0.6667, 0.1805], ["N", 0.3333, 0.1667, 0.1805], ["N", 0.5, 0.5, 0.1805], ["N", 0.6667, 0.8333, 0.1805], ["N", 0.5, 0.0, 0.1805], ["N", 0.6667, 0.3333, 0.1805], ["N", 0.8333, 0.6667, 0.1805], ["N", 0.8333, 0.1667, 0.1805], ["Ga", 0.0, 0.5, 0.2224], ["Ga", 0.1667, 0.8333, 0.2224], ["Ga", 0.0, 0.0, 0.2224], ["Ga", 0.1667, 0.3333, 0.2224], ["Ga", 0.3333, 0.6667, 0.2224], ["Ga", 0.3333, 0.1667, 0.2224], ["Ga", 0.5, 0.5, 0.2224], ["Ga", 0.6667, 0.8333, 0.2224], ["Ga", 0.5, 0.0, 0.2224], ["Ga", 0.6667, 0.3333, 0.2224], ["Ga", 0.8333, 0.6667, 0.2224], ["Ga", 0.8333, 0.1667, 0.2224], ["N", 0.1667, 0.6667, 0.2361], ["N", 0.3333, 1.0, 0.2361], ["N", 0.1667, 0.1667, 0.2361], ["N", 0.3333, 0.5, 0.2361], ["N", 0.5, 0.8333, 0.2361], ["N", 0.5, 0.3333, 0.2361], ["N", 0.6667, 0.6667, 0.2361], ["N", 0.8333, 1.0, 0.2361], ["N", 0.6667, 0.1667, 0.2361], ["N", 0.8333, 0.5, 0.2361], ["N", 0.0, 0.8333, 0.2361], ["N", 1.0, 0.3333, 0.2361], ["H", 0.3333, 1.0, 0.2579], ["H", 0.1667, 0.1667, 0.2579], ["H", 0.3333, 0.5, 0.2579], ["H", 0.5, 0.8333, 0.2579], ["H", 0.6667, 0.6667, 0.2579], ["H", 0.6667, 0.1667, 0.2579], ["H", 0.8333, 0.5, 0.2579], ["H", 0.0, 0.8333, 0.2579], ["H", 1.0, 0.3333, 0.2579], ["Zr", 0.508, 0.3573, 0.9302], ["Zr", 0.2763, 0.0756, 0.7252], ["O", 0.0201, 0.9884, 0.9628], ["Zr", 0.1579, 0.9663, 0.6628], ["N", 0.8046, 0.6772, 0.7445], ["N", 0.3078, 0.2649, 0.9068], ["O", 0.013, 0.9959, 0.6412], ["N", 0.1466, 0.3201, 0.959], ["Zr", 0.3236, 0.321, 0.6617], ["Zr", 0.2833, 0.587, 0.8142], ["O", 0.8051, 0.6766, 0.6382], ["O", 0.2927, 0.5271, 0.9096], ["O", 0.6752, 0.7942, 0.8132], ["O", 0.7205, 0.301, 0.7508], ["O", 0.5576, 0.4745, 0.7791], ["O", 0.8757, 0.7039, 0.8062], ["Zr", 0.3, 0.4029, 0.8756], ["O", 0.925, 0.9678, 0.7194], ["O", 0.0492, 0.8058, 0.688], ["N", 0.4085, 0.5699, 0.8453], ["La", 0.3452, 0.2862, 0.7981], ["O", 0.4928, 0.1736, 0.9088], ["O", 0.99, 0.065, 0.9088], ["Zr", 0.1353, 0.4774, 0.9379], ["Zr", 0.4796, 0.6293, 0.9329], ["O", 0.3913, 0.6924, 0.7773], ["O", 0.2965, 0.2442, 0.8487], ["O", 0.8533, 0.0543, 0.8508], ["O", 0.2085, 0.3938, 0.8], ["N", 0.0721, 0.6091, 0.9098], ["Zr", 0.2687, 0.7596, 0.7543], ["O", 0.4855, 0.3315, 0.6869], ["Zr", 0.0924, 0.7751, 0.8852], ["O", 0.6526, 0.1719, 0.691], ["Zr", 0.995, 0.6078, 0.8104], ["La", 0.9391, 0.1134, 0.6752], ["O", 0.9165, 0.4342, 0.7888], ["N", 0.0897, 0.3309, 0.8715], ["O", 0.8254, 0.1509, 0.9623], ["N", 0.3553, 0.0107, 0.6913], ["O", 0.4708, 0.843, 0.8278], ["La", 0.6226, 0.4251, 0.7295], ["O", 0.4439, 0.2026, 0.7484], ["O", 0.691, 0.1026, 0.9006], ["N", 0.5488, 0.5297, 0.9023], ["O", 0.3541, 0.7648, 0.7124], ["Zr", 0.6416, 0.2455, 0.8731], ["N", 0.7336, 0.4104, 0.9049], ["La", 0.93, 0.9081, 0.8353], ["O", 0.1978, 0.1737, 0.7541], ["Zr", 0.7131, 0.5579, 0.8774], ["O", 0.8913, 0.7046, 0.9054], ["O", 0.841, 0.1907, 0.6424], ["O", 0.185, 0.84, 0.6371], ["O", 0.2694, 0.7885, 0.8685], ["Zr", 0.3078, 0.1171, 0.8796], ["O", 0.3178, 0.6497, 0.9587], ["O", 0.6379, 0.7982, 0.9584], ["Zr", 0.5801, 0.8797, 0.7885], ["Zr", 0.5647, 0.7585, 0.8561], ["Zr", 0.716, 0.2016, 0.9389], ["O", 0.686, 0.3525, 0.9602], ["O", 0.974, 0.0504, 0.7962], ["Zr", 0.9081, 0.1628, 0.8866], ["O", 0.338, 0.1856, 0.9602], ["O", 0.3335, 0.6649, 0.6401], ["N", 0.6791, 0.353, 0.6433], ["N", 0.4951, 0.9617, 0.7535], ["N", 0.2019, 0.7493, 0.8009], ["O", 0.5413, 0.7962, 0.8982], ["O", 0.329, 0.161, 0.6394], ["O", 0.0008, 0.5101, 0.9642], ["O", 0.9991, 0.5019, 0.6425], ["Zr", 0.8836, 0.5486, 0.934], ["O", 0.8321, 0.2928, 0.8577], ["Zr", 0.5121, 0.1637, 0.6629], ["O", 0.1596, 0.9415, 0.8508], ["O", 0.1742, 0.8822, 0.7429], ["Zr", 0.9765, 0.6943, 0.7239], ["La", 0.4294, 0.9216, 0.911], ["O", 0.4095, 0.091, 0.8043], ["Zr", 0.3202, 0.9111, 0.8304], ["N", 0.8491, 0.4932, 0.7029], ["La", 0.2015, 0.6803, 0.6705], ["Zr", 0.845, 0.3613, 0.6688], ["Zr", 0.9978, 0.0895, 0.7554], ["Zr", 0.9236, 0.3884, 0.7378], ["O", 0.1856, 0.1383, 0.6907], ["O", 0.5055, 0.0196, 0.6381], ["O", 0.0894, 0.5111, 0.8335], ["Zr", 0.0042, 0.4648, 0.8747], ["O", 0.6223, 0.3894, 0.8514], ["O", 0.4531, 0.0672, 0.8616], ["N", 0.0793, 0.5965, 0.7413], ["O", 0.6878, 0.0877, 0.7969], ["O", 0.9595, 0.3115, 0.699], ["Zr", 0.71, 0.669, 0.7829], ["La", 0.9458, 0.2572, 0.8127], ["Zr", 0.7293, 0.7987, 0.7187], ["O", 0.6721, 0.9229, 0.6977], ["O", 0.9328, 0.3332, 0.9162], ["Zr", 0.163, 0.1659, 0.94], ["O", 0.5316, 0.0317, 0.9569], ["N", 0.494, 0.4901, 0.959], ["Zr", 0.5174, 0.9627, 0.7091], ["N", 0.4794, 0.4769, 0.6396], ["O", 0.8519, 0.6748, 0.9614], ["O", 0.2073, 0.9522, 0.9084], ["O", 0.1557, 0.3067, 0.6422], ["O", 0.7426, 0.7509, 0.8649], ["La", 0.838, 0.8518, 0.9322], ["O", 0.6397, 0.6216, 0.6965], ["Zr", 0.6588, 0.5267, 0.6605], ["O", 0.9493, 0.6184, 0.8554], ["O", 0.674, 0.8167, 0.7585], ["O", 0.9567, 0.2397, 0.7578], ["Zr", 0.5658, 0.1463, 0.7741]]}, "definitions": "The barrier for holes is the channel's valence edge less the insulator's, and that for electrons is the insulator's conduction edge less the channel's. By our own rule, the glass's valence edge passes over one filled level for every 20 anions, which in oxides usually puts it 0.2 to 0.7 eV under the highest, and with nitrogen can put it further. Its conduction edge passes over up to as many empty levels that are spread over fewer than ten atoms.", "run_times": ["r²SCAN and HSE06 on the channel's crystal (4 atoms): 11 s on 16 vCPUs (Intel Xeon).", "melt, quench and vibrations of the glass with PET-MAD, 6 runs (98 atoms): 1,584 to 4,867 s each on 4 vCPUs (AMD EPYC).", "r²SCAN relaxation of the glass in the DFT code, 6 runs (98 atoms): 214 to 566 s each on 16 vCPUs (Intel Xeon).", "levels of the glass in the DFT code, once with HSE06 and twice with dielectric-dependent PBE0, 6 runs (98 atoms): 334 to 629 s each on 16 vCPUs (Intel Xeon).", "melt and quench of the insulator on the channel with PET-MAD, 10 runs (285 atoms): 766 to 1,573 s each on 16 vCPUs (AMD EPYC, Intel Xeon).", "r²SCAN relaxation of the stack in the DFT code, 10 runs (375 atoms): 398 to 1,068 s each on 16 vCPUs (Intel Xeon)."]}